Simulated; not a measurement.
{"formula": "LaAl2", "space_group": "Fd-3m", "property": "the elastic constants, and the bulk, shear and Young's moduli", "method": {"name": "small strains, starting from the crystal as relaxed in r²SCAN", "program": "VASP 6.6.1", "run_in": "r²SCAN", "as_run": ["VASP strained the relaxed crystal, in r²SCAN."], "in_general": "The cell is strained slightly along each independent direction, its atoms are relaxed, and the elastic constants are read from the stresses, in the ground state's own method and magnetic order. The moduli are Hill's means for a dense polycrystal at 0 K. They say how a perfect crystal gives at first, and nothing of when it yields or breaks. Our DFT code, VASP or ABINIT gives the forces and stresses, and our own scripts fit the constants to them. Outside our DFT code they also relax the atoms, and they correct VASP's stress for its cutoff."}, "notes": ["VASP strained the relaxed crystal, in r²SCAN."], "structure": {"origin_choice": 2, "cell": {"a": 8.12}, "sites": [["La", "8a", 0.125, 0.125, 0.125], ["Al", "16d", 0.5, 0.5, 0.5]], "relaxed_in": "r²SCAN", "starting_structure": "a calculated one from the Materials Project"}, "values": {"bulk_modulus_in_GPa": 71, "shear_modulus_in_GPa": 49, "Young's_modulus_in_GPa": 119}, "notes_on_the_results": {"notes": ["Elastic constants in GPa (atoms relaxed under strains of about 2%): C₁₁ = 149, C₁₂ = 32.1, C₄₄ = 43.4.", "A polycrystal, by Hill's mean: bulk modulus 71.0 GPa, shear modulus 48.9 GPa, Young's modulus 119 GPa, Poisson's ratio 0.22."]}, "run_times": {"this_calculation": ["The learned potential PET-OMat, finite-difference Hessian to precondition DFT's relaxation, 2 runs (6 atoms): 8 to 9 s each on 4 vCPUs (Intel Xeon).", "VASP, r²SCAN relaxation in a fixed cell for the elastic constants, 2 runs (6 atoms, 12×12×12 k-mesh, 3 steps): 10 to 12 min each on 16 vCPUs (AMD EPYC).", "Together these used 5.8 vCPU-hours."]}}